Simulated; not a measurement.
{"formula": "Y4PtTeSe2", "space_group": "P2/m", "property": "orbital make-up of the electronic states", "method": {"name": "r²SCAN+rVV10, with Löwdin's projections of the states", "program": "our DFT code", "known_error": "In our tests on 61 crystals, our DFT code and VASP agreed within 0.05 eV on a centre and 1 point on a share nine times in ten, but another choice of orbitals often changes a share by 10 to 60% of itself, and typically moves a centre by 0.1 eV, or by 0.3 for an early metal's d and 0.7 for a metal's p."}, "notes": ["Our DFT code projects the states on free atoms' orbitals, made orthogonal by Löwdin's method, and our own script averages over energy, so counts and shares are approximate.", "A shell's centre is the mean energy of the middle 80% of its filled states, over all its element's atoms, and its marks are the means around their 10% and 90% points. Its count includes its share of the bonds, so a formally empty shell has one too.", "Energies are from the Fermi level, and states are counted down to −12 eV, or −17 for Y 4d, Te 5s, Te 5p and Se 4p. A shell may have gaps between its marks, so its centre is a mean and needn't be a level. Weight in a distant band can pull a mark far out, and the centre too.", "Densities of states are of both spins, and are converged to about 5%, except beside narrow peaks and in dips. Those at the Fermi level are averaged over about 0.1 eV, so beside a steep edge they take in its tail.", "The rest of the states lies in shells that aren't named, such as most elements' outer s, or in no orbital, as between the atoms. Most metals' empty p shells aren't projected on, so their neighbours' counts and shares take in part of that weight.", "The d shell of Y is wide enough to take in part of the neighbours' states, so its weight in the filled states and at the Fermi level can be too high.", "These states are calculated without spin–orbit coupling, which would split Pt 5d, Se 4p and Te 5p."], "values": {"filled_shells": {"Y 4d": {"electrons_per_atom": 2.1, "centre_eV": -3.07, "lower_mark_eV": null, "upper_mark_eV": -0.2}, "Pt 5d": {"electrons_per_atom": 8.9, "centre_eV": -3.57, "lower_mark_eV": -4.2, "upper_mark_eV": -3.0}, "Te 5s": {"electrons_per_atom": 1.6, "centre_eV": -12.65, "lower_mark_eV": -12.8, "upper_mark_eV": -12.2}, "Te 5p": {"electrons_per_atom": 4.5, "centre_eV": -4.25, "lower_mark_eV": -5.6, "upper_mark_eV": -3.0}, "Se 4p": {"electrons_per_atom": 4.7, "centre_eV": -4.58, "lower_mark_eV": -5.8, "upper_mark_eV": -3.3}}, "states_at_the_fermi_level_per_eV_per_atom": 0.55, "mean_states_per_eV_per_atom_in_ranges_from_the_fermi_level": {"−1.5 to 0 eV": 0.33, "−0.3 to 0 eV": 0.57, "0 to 0.3 eV": 0.59, "0 to 1.5 eV": 0.49}, "shares_at_the_fermi_level_percent": {"Y 4d": 76, "Se 4p": 4, "Pt 5d": 3, "Te 5p": 2, "the rest": 16}, "states_at_the_fermi_level_per_eV_per_atom_of_its_element": {"Y 4d": 0.84, "Pt 5d": 0.11, "Te 5s": 0.006, "Te 5p": 0.083, "Se 4p": 0.094}}, "structure": {"cell": {"a": 7.259, "b": 4.069, "c": 7.291, "beta": 108.88}, "sites": [["Y", "2m", 0.2571, 0, 0.7707], ["Y", "2n", 0.2348, 0.5, 0.2233], ["Pt", "1a", 0, 0, 0], ["Te", "1f", 0, 0.5, 0.5], ["Se", "1e", 0.5, 0.5, 0], ["Se", "1g", 0.5, 0, 0.5]], "relaxed_in": "r²SCAN+rVV10", "starting_structure": "a calculated one from the Alexandria database"}, "ground_state": {"method": "r²SCAN+rVV10", "program": "our DFT code", "energy_above_hull_meV_per_atom": 68, "magnetic_order": "none"}, "notes_on_the_results": {"notes": ["Part of Y 4d lies far down, among the s bands, which pull its lower mark down to −8.2 eV, so that isn't given as a value.", "Within 1.5 eV of the Fermi level the density of states, per eV and atom and averaged over about 0.1 eV, is highest (0.73) at −0.45 eV. It stays above half of that from −0.72 to +0.38 eV. Unaveraged, it is under 0.002, as in a gap or a very light band, from about −2.58 to −1.23 eV."]}, "run_times": {"this_property": ["Our DFT code, r²SCAN+rVV10 single point with density of states (8 atoms, 225 k-points, 1,600-point k-mesh for the density of states): 40 s on 16 vCPUs (AMD EPYC)."]}}